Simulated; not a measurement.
{"formula": "LiV3O8", "space_group": "P2_1/m", "property": "relaxed structure and ground state", "method": {"name": "PBE", "program": "dft", "in_general": "The crystal is relaxed with density functional theory in a plane-wave PAW code, using PBE, a GGA functional, with spin. DFT starts from a learned potential's guess (PET-MAD or PET-OMat) where that lies near the starting structure, and from the starting structure too where the guess goes far. A few collinear magnetic orders are tried wherever a moment survives, and the relaxation keeps the starting symmetry unless such an order lowers it. All this is at 0 K, for perfectly ordered crystals, without zero-point energy, spin–orbit coupling, a Hubbard U or long-range dispersion forces."}, "values": {"volume_Å3_per_atom": 11.8, "density_g_per_cm3": 3.37, "formation_energy_eV_per_atom": -2.312, "band_gap_eV": 1.56, "least_direct_gap_eV": 1.88, "magnetic_order": "none"}, "structure": {"cell": {"a": 6.888, "b": 3.575, "c": 11.893, "beta": 104.75}, "sites": [["Li", "2e", 0.1793, 0.25, 0.1825], ["V", "2e", 0.693, 0.25, 0.0376], ["V", "2e", 0.7287, 0.25, 0.3089], ["V", "2e", 0.8756, 0.25, 0.582], ["O", "2e", 0.0495, 0.25, 0.4277], ["O", "2e", 0.1843, 0.25, 0.6751], ["O", "2e", 0.3953, 0.25, 0.9603], ["O", "2e", 0.5037, 0.25, 0.2273], ["O", "2e", 0.6776, 0.25, 0.4544], ["O", "2e", 0.7755, 0.25, 0.6908], ["O", "2e", 0.8186, 0.25, 0.9391], ["O", "2e", 0.8642, 0.25, 0.1724]], "relaxed_in": "PBE", "starting_structure": "a calculated one from the Materials Project", "before_relaxation": {"space_group": "P2_1/m", "cell": {"a": 6.658, "b": 3.557, "c": 11.718, "beta": 104.44}, "sites": [["Li", "2e", 0.1839, 0.25, 0.1822], ["V", "2e", 0.6966, 0.25, 0.0385], ["V", "2e", 0.7292, 0.25, 0.307], ["V", "2e", 0.8699, 0.25, 0.5809], ["O", "2e", 0.0508, 0.25, 0.4286], ["O", "2e", 0.1827, 0.25, 0.6751], ["O", "2e", 0.3929, 0.25, 0.9582], ["O", "2e", 0.5001, 0.25, 0.2186], ["O", "2e", 0.6666, 0.25, 0.4515], ["O", "2e", 0.764, 0.25, 0.691], ["O", "2e", 0.8253, 0.25, 0.9375], ["O", "2e", 0.8752, 0.25, 0.1745]]}}, "notes_on_the_results": {"notes": ["Relaxed LiV₃O₈: space group P2_1/m, 24 atoms in the primitive cell, 11.80 Å³ per atom, 3.37 g/cm³", "Neighbours: Li has 6 O at 2.14 to 2.31 Å [LiO₆ octahedron, angles 78 to 102°]. V1 has 5 O at 1.62 to 2.02 Å [distorted VO₅ square pyramid]. V2 has 6 O (1 at 1.61 and 5 at 1.85 to 2.30 Å) [VO₆ octahedron, uneven bonds, angles 73 to 107°]. V3 has 6 O (4 at 1.61 to 1.87, 1 at 2.13 and 1 at 2.43 Å) [VO₆ octahedron, uneven bonds, angles 76 to 107°]. O1 has 4 V (2 at 1.87, 1 at 2.30 and 1 at 2.43 Å, the nearest two 145° apart). O2 has 3 V (2 at 1.88 and 1 at 2.13 Å, the nearest two 144° apart). O3 has 3 V (2 at 1.89 and 1 at 2.02 Å). O4 has 1 V at 1.61 Å and 1 Li at 2.16 Å. O5 has 2 V at 1.76 and 1.85 Å (121° apart). O6 and O7 have 1 V at 1.61 to 1.62 Å and 2 Li at 2.30 to 2.31 Å. O8 has 2 V at 1.73 and 2.07 Å and 1 Li at 2.14 Å. The shortest V–V distance is 3.14 Å, Li–V 3.35 Å and Li–Li 3.57 Å.", "Formation energy: −2.312 eV per atom, from bcc Li (space group Im-3m), bcc V (space group Im-3m) and O₂ molecules.", "Magnetism: no moments survive from a start with parallel spins.", "Band gap (PBE): 1.56 eV, indirect, from a point near k = (0.5, 0.44, −0.5) to the zone-boundary point k = (0.5, 0, 0). The least direct gap is 1.88 eV, at the zone-boundary point k = (0.5, 0, 0). Here k is in the reciprocal axes of the conventional cell."]}, "run_times": {"this_calculation": ["The learned potential PET-OMat, first guess at the structure, which DFT may not use (24 atoms): 15 s on 4 vCPUs (AMD EPYC).", "PBE single point (24 atoms, 40 k-points, spin-polarised): 46 s on 4 vCPUs (AMD EPYC).", "PBE single point (24 atoms, 144 k-points): 16 s on 16 vCPUs (Intel Xeon).", "PBE relaxation (24 atoms, 40 k-points, 10 steps): 19 s on 16 vCPUs (Intel Xeon).", "PBE single point with band energies (24 atoms, 40 k-points, bands at 94 k-points): 12 s on 16 vCPUs (Intel Xeon).", "PBE single point with band energies (24 atoms, 40 k-points, bands at 25 k-points): 14 s on 4 vCPUs (AMD EPYC).", "Together these used 18 vCPU-minutes."]}}